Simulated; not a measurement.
{"material": "amorphous Ta₇₄Sr₂₁Hf₅ oxide", "family": "amorphous high-κ oxides", "design": {"base": "Ta", "second": "Hf", "second_percent": 5, "third": "Sr", "third_percent": 21, "fourth": null, "fourth_percent": 0, "nitrogen": 0}, "nominal_atomic_percent": {"Hf": 1.58, "O": 68.35, "Sr": 6.65, "Ta": 23.42}, "method": "One cell of this glass, which learned potentials quenched from the melt and DFT then relaxed. One cell's values scatter about the glass's. Springs kept the hot anions from pairing. So fast a quench leaves more disorder than a real glass has, and the composition may really crystallise or unmix. VASP then calculated the cells in r²SCAN+rVV10 at one k-point, without spin. A cell counts as relaxed if no force is over 0.15 eV/Å. A learned potential proposes how the ions follow a strain or a field, and directions in which it slides are pinned. That can leave one cell's modulus a fifth too high. The moduli are Voigt's averages, an upper bound. Neighbours are counted within 1.32 times the cation's usual distance to its three nearest anions, and their means are over the cations. The mean bond length averages each kind of bond's median. The formation energy is from the elements' crystals and molecules, whose runs had their own cutoff and k-meshes, with no correction. The electrons' responses are plain r²SCAN's. The spectrum is of independent electrons on a finer mesh, with the empty bands raised by HSE06's shift. Tauc's line is fitted where α is 30,000 to 200,000 per cm, and no gap is given where it ends well below the cells' lowest transitions. The index is at 633 nm, from ε∞ in a finite field, with that spectrum's dispersion.", "check_against_measurements": {"summary": "Against measurements on dense films and bulk glasses of oxides and oxynitrides, this method's mean error, and its root-mean-square error in a change, were: density 1% low and 5% (45 cases); Young's modulus 18% low and 21% (29 cases); index 1% high and 3% (34 cases); dielectric constant κ 3% low and 37% (76 cases); Tauc gap 13% low and 23% (31 cases, and 1 with no value). Over amorphous materials of all sorts, they were 1% high and 2% for 50 bond lengths, and 1% high and 13% for 53 coordination numbers. No formation energy or thermal conductivity was compared.", "properties": {"density": {"bar": "met", "least_change_taken_as_resolved": "12%"}, "Young's modulus": {"bar": "missed, with an error in a change of 21% (23% among films), against a bar of 11% and 64% for predicting no change", "least_change_taken_as_resolved": "26%"}, "refractive index": {"bar": "missed, with an error in a change of 4.1% among films, against a bar of 3.5% and 19% for predicting no change", "least_change_taken_as_resolved": "7%"}, "dielectric constant κ": {"bar": "missed, with an error in a change of 37% (45% among films), against a bar of 15% and 90% for predicting no change", "least_change_taken_as_resolved": "57%"}, "Tauc gap": {"bar": "missed, with an error in a change of 23%, against a bar of 9% and 39% for predicting no change", "least_change_taken_as_resolved": "26%"}, "mean bond length": {"bar": "missed, with an error in a change of 2.7% among films, against a bar of 2% and 22% for predicting no change", "least_change_taken_as_resolved": "4%"}, "mean coordination number": {"bar": "missed, with an error in a change of 13% (15% among films), against a bar of 10% and 69% for predicting no change", "least_change_taken_as_resolved": "17%"}}}, "atoms_in_the_cell": {"Hf": 1, "O": 69, "Sr": 7, "Ta": 24}, "density_g_per_cm3": 7.095, "youngs_modulus_gpa": 81.681, "mean_coordination": 6.094, "mean_bond_length_angstrom": 2.144, "formation_energy_ev_per_atom": -3.157, "static_dielectric_constant": 15.961, "refractive_index": 2.007, "tauc_gap_ev": 4.851, "bulk_modulus_gpa": 66.02, "shear_modulus_gpa": 31.566, "electronic_dielectric_constant": 3.882, "hse06_gap_between_levels_at_gamma_ev": 4.907, "failures": [], "structure_from_the_learned_potential": {"cubic_cell_side_angstrom": 11.392, "positions_angstrom": {"Hf": [[11.355, 3.826, 8.118]], "O": [[0.543, 2.696, 3.123], [8.77, 3.001, 5.411], [0.53, 4.585, 10.023], [11.137, 0.047, 2.235], [1.999, 4.434, 7.837], [8.132, 8.097, 3.789], [1.572, 8.213, 6.911], [9.384, 3.963, 11.171], [7.896, 0.134, 2.926], [8.583, 6.132, 1.53], [5.79, 1.227, 9.477], [3.636, 1.39, 8.197], [5.647, 8.878, 9.241], [9.218, 2.739, 2.867], [10.689, 5.072, 3.772], [4.363, 8.326, 0.325], [10.654, 6.892, 10.698], [6.681, 2.961, 7.765], [10.834, 1.312, 5.239], [10.769, 11.043, 7.688], [6.272, 0.84, 5.732], [3.031, 5.593, 11.383], [6.553, 2.954, 4.013], [8.711, 8.785, 9.606], [11.017, 5.979, 7.596], [5.615, 1.491, 2.364], [11.219, 3.943, 5.977], [3.481, 8.557, 4.791], [7.021, 4.312, 9.892], [3.733, 10.579, 10.545], [10.916, 7.507, 4.715], [10.794, 9.356, 10.789], [7.984, 0.435, 7.719], [1.504, 6.118, 5.6], [0.86, 9.838, 4.637], [1.579, 7.286, 3.181], [7.171, 6.332, 7.855], [4.454, 2.461, 6.017], [5.691, 10.201, 2.106], [1.032, 2.253, 8.628], [1.795, 6.929, 9.197], [8.858, 5.637, 5.719], [6.098, 4.807, 6.266], [6.713, 10.551, 10.863], [8.833, 10.83, 5.608], [5.837, 5.838, 1.002], [3.481, 2.609, 3.385], [7.035, 3.544, 1.209], [1.461, 10.883, 0.248], [7.726, 1.068, 0.665], [9.874, 2.453, 7.945], [10.445, 1.123, 10.957], [5.446, 6.39, 9.601], [0.561, 5.501, 1.269], [4.37, 4.033, 8.797], [9.214, 10.068, 0.995], [6.04, 9.696, 4.994], [7.508, 8.475, 1.086], [4.098, 0.009, 4.229], [7.382, 8.853, 7.28], [5.472, 10.894, 7.654], [7.955, 6.741, 10.557], [2.798, 2.671, 10.828], [3.042, 9.81, 2.335], [10.445, 7.947, 1.827], [5.45, 7.819, 3.16], [4.028, 6.462, 7.176], [7.035, 5.58, 3.748], [1.689, 8.036, 0.241]], "Sr": [[4.425, 3.274, 1.151], [11.076, 8.751, 8.476], [0.104, 3.048, 0.661], [9.912, 9.846, 3.679], [1.629, 0.571, 3.691], [5.837, 7.287, 5.744], [8.209, 1.946, 9.798]], "Ta": [[7.138, 10.53, 6.372], [11.359, 6.569, 2.69], [7.915, 4.918, 0.163], [7.19, 7.16, 2.611], [1.043, 6.225, 10.814], [4.66, 9.606, 3.597], [10.718, 5.854, 5.729], [4.862, 1.786, 4.219], [10.558, 2.961, 4.281], [6.022, 4.741, 8.316], [7.465, 4.322, 5.109], [9.741, 0.831, 6.866], [7.512, 1.987, 2.341], [4.6, 6.58, 11.248], [2.751, 9.523, 0.516], [1.614, 8.226, 4.982], [10.947, 11.013, 0.446], [5.453, 1.543, 7.389], [7.151, 7.808, 9.023], [2.778, 2.833, 9.012], [5.333, 10.783, 9.638], [7.346, 10.58, 1.276], [9.332, 8.15, 0.035], [2.255, 6.312, 7.385]]}}, "structure_relaxed_by_dft": {"cubic_cell_side_angstrom": 11.345, "positions_angstrom": {"Hf": [[11.286, 3.813, 8.125]], "O": [[0.559, 2.688, 3.076], [8.758, 2.912, 5.422], [0.603, 4.522, 10.007], [11.003, 0.061, 2.248], [1.986, 4.368, 7.792], [8.103, 8.039, 3.788], [1.667, 8.123, 6.917], [9.351, 3.955, 10.994], [7.86, 0.14, 2.9], [8.637, 6.176, 1.414], [5.753, 1.245, 9.418], [3.589, 1.323, 8.171], [5.567, 8.853, 9.158], [9.178, 2.753, 2.853], [10.64, 5.044, 3.786], [4.369, 8.344, 0.368], [10.649, 6.858, 10.621], [6.608, 3.031, 7.68], [10.846, 1.307, 5.209], [10.684, 11.035, 7.658], [6.205, 0.871, 5.68], [3.042, 5.55, 0.09], [6.525, 2.93, 3.993], [8.674, 8.798, 9.602], [10.999, 5.964, 7.606], [5.565, 1.498, 2.344], [11.174, 3.92, 5.975], [3.53, 8.455, 4.826], [6.921, 4.362, 9.804], [3.622, 10.52, 10.443], [10.895, 7.461, 4.697], [10.794, 9.316, 10.762], [7.909, 0.512, 7.646], [1.527, 6.059, 5.597], [0.895, 9.773, 4.633], [1.615, 7.229, 3.172], [7.102, 6.341, 7.816], [4.392, 2.496, 6.0], [5.646, 10.164, 2.101], [0.985, 2.206, 8.573], [1.907, 6.811, 9.18], [8.821, 5.587, 5.773], [6.06, 4.829, 6.171], [6.585, 10.493, 10.822], [8.79, 10.849, 5.554], [5.877, 5.856, 1.012], [3.421, 2.6, 3.368], [7.029, 3.54, 1.165], [1.46, 10.899, 0.358], [7.67, 1.062, 0.641], [9.792, 2.488, 7.934], [10.377, 1.122, 10.887], [5.384, 6.401, 9.584], [0.545, 5.473, 1.276], [4.301, 3.96, 8.862], [9.153, 10.007, 0.955], [6.032, 9.669, 4.951], [7.456, 8.434, 1.079], [4.067, 11.344, 4.213], [7.383, 8.856, 7.246], [5.452, 10.859, 7.589], [7.931, 6.732, 10.465], [2.707, 2.569, 10.845], [3.005, 9.73, 2.377], [10.442, 7.952, 1.825], [5.448, 7.751, 3.146], [4.161, 6.208, 7.245], [7.155, 5.483, 3.671], [1.694, 8.006, 0.216]], "Sr": [[4.345, 3.296, 1.153], [11.081, 8.759, 8.455], [0.104, 3.014, 0.637], [9.865, 9.788, 3.684], [1.619, 0.552, 3.636], [5.872, 7.278, 5.703], [8.141, 1.969, 9.737]], "Ta": [[7.097, 10.526, 6.322], [11.31, 6.553, 2.706], [7.88, 4.909, 0.077], [7.181, 7.102, 2.573], [1.073, 6.18, 10.802], [4.631, 9.551, 3.576], [10.684, 5.817, 5.742], [4.817, 1.785, 4.208], [10.534, 2.95, 4.245], [5.858, 4.809, 8.218], [7.471, 4.268, 5.099], [9.686, 0.89, 6.807], [7.466, 1.996, 2.323], [4.585, 6.587, 11.25], [2.733, 9.5, 0.532], [1.654, 8.156, 4.974], [10.878, 10.974, 0.447], [5.414, 1.576, 7.36], [7.113, 7.828, 8.973], [2.73, 2.755, 9.021], [5.242, 10.752, 9.562], [7.301, 10.542, 1.255], [9.296, 8.079, 0.051], [2.333, 6.218, 7.375]]}}, "run_times": ["melt and quench on the learned potential PET-MAD-S 1.6 (with VASP's single points, to correct its pressure), 6 runs (101 to 104 atoms): 3,746 to 6,413 s each on 4 vCPUs (Intel Xeon).", "r²SCAN+rVV10 relaxation in VASP, 6 runs (101 to 104 atoms): 363 to 1,929 s each on 16 vCPUs (AMD EPYC, Intel Xeon).", "r²SCAN response to a field in VASP, 4 runs (101 to 104 atoms): 1,835 to 4,400 s each on 16 vCPUs (AMD EPYC, Intel Xeon).", "r²SCAN+rVV10 force constants in VASP, 4 runs (101 to 104 atoms): 567 to 1,448 s each on 16 vCPUs (AMD EPYC, Intel Xeon).", "r²SCAN+rVV10 elastic constants in VASP, 6 runs (101 to 104 atoms): 728 to 1,505 s each on 16 vCPUs (AMD EPYC, Intel Xeon).", "HSE06 levels in VASP, 4 runs (101 to 104 atoms): 169 to 978 s each on 16 vCPUs (AMD EPYC, Intel Xeon).", "r²SCAN optical spectrum in VASP, 4 runs (101 to 104 atoms): 706 to 938 s each on 16 vCPUs (AMD EPYC, Intel Xeon).", "r²SCAN response to a field in VASP (again, by damped steps, as the Born charges had missed their sum rule) (102 atoms): 3,785 s on 16 vCPUs (AMD EPYC)."]}